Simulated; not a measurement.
{"formula": "K4P2O7", "space_group": "P6_3/mmc", "property": "band gap", "method": {"name": "HSE06, without phonons or spin–orbit coupling, but for the values that name the coupling", "program": "dft"}, "notes": ["The remaining notes are on the crystal's structure and ground state.", "A real form can lie above another if it is made at high pressure or temperature. DFT can also misrank two forms, as r²SCAN puts rutile above anatase, and hcp Co above bcc."], "caution": "The crystal's structure or ground state is in some doubt; see the notes after the results.", "values": {"band_gap_eV": 5.43, "gap_type": "direct", "valence_top_at": "Γ", "conduction_bottom_at": "Γ", "least_direct_gap_eV": 5.43, "band_gap_with_spin_orbit_eV": 5.43}, "structure": {"cell": {"a": 5.917, "c": 14.883}, "sites": [["K", "2a", 0, 0, 0], ["K", "2b", 0, 0, 0.25], ["K", "4f", "1/3", "2/3", 0.5794], ["P", "4f", "1/3", "2/3", 0.1421], ["O", "2c", "1/3", "2/3", 0.25], ["O", "12k", 0.1909, 0.3818, 0.1136]], "relaxed_in": "r²SCAN", "starting_structure": "a calculated one from the Materials Project"}, "ground_state": {"method": "r²SCAN", "program": "dft", "energy_above_hull_meV_per_atom": 23, "band_gap_eV": 4.42, "magnetic_order": "none"}, "notes_on_the_results": {"notes": ["Spin–orbit coupling doesn't change the gap in r²SCAN on this structure, and so is taken not to change HSE06's.", "The remaining notes are on the crystal's structure and ground state.", "The crystal lies 23 meV per atom above another structure of this formula, one built by analogy with a form of K₃LiP₂O₇, in space group C2."], "on_the_method": {"known_error": "In our tests on crystals other than halides to which it gave 4 to 6 eV, HSE06 missed 14 measured band gaps by 0.4 eV on average, nearly always too narrow, and 28 edges of absorption by as much, either way."}}, "run_times": {"this_property": ["HSE06 single point with band energies (26 atoms, 32 k-points, bands at 2 k-points): 42 s on 16 vCPUs (AMD EPYC).", "r²SCAN+SOC single point with band energies (26 atoms, 32 k-points, with a search for the band edges over many further k-points): 29 s on 16 vCPUs (AMD EPYC).", "Together these used 19 vCPU-minutes.", "Of these, the runs added for a study of the band edges with spin–orbit coupling (methods run: r²SCAN+SOC) used 7.7 vCPU-minutes.", "A calculation may also rest on runs that weren't added for it."]}}